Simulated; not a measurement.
{"film": "amorphous In–Ga–Zn oxide (In:Ga:Zn = 3:1:1)", "defect": "an oxygen vacancy", "method": "Plane-wave PAW DFT in VASP 6.6.1, with the potentials In_d, Ga_d_GW, Zn, O and H, at 450 eV, in a periodic amorphous cell of about 72 metal atoms, made self-consistent at the one k-point (¼, ¼, ¼). Each run begins with a rough one in PBEsol, which in a charged cell gives a BRMIX warning, as it starts from neutral atoms. Every run is a single point at a structure that r²SCAN relaxed in our DFT code, in a cell that a learned potential had quenched. A defect's structure is a minimum from a search about one site. It needn't be the lowest there, nor its charge the stable one. The cell has one defect for about 100 O, and a uniform background cancels any charge. Its O are matched to the perfect film's by the least movement, which also names any vacant site, and a distance from the defect is from the nearest of that site and its H. r²SCAN and LAK are meta-GGAs, and HSE06 is a screened hybrid. A hyperfine coupling, as ESR or ENDOR sees it, is between the cell's one unpaired electron and a nucleus, with the atoms at rest, scalar relativity and no spin–orbit coupling. It has an isotropic (Fermi contact) part and a dipolar one, and its principal values include both. The core's polarisation is included for O, and left out for the metals. The nuclear g-factors are 5.586 for ¹H, −0.758 for ¹⁷O, 1.231 for ¹¹⁵In, 1.344 for ⁶⁹Ga and 0.350 for ⁶⁷Zn, from PySCF's table. An atom's spin is that within its own sphere, so the atoms' spins add up to less than one, and H's small sphere holds only about 37% of a neutral H atom's. The spread is the share of the atoms over which the spin lies, by the participation ratio of their spins' sizes. The pattern's standard deviation is that in field of all the ESR lines together, resolved splittings included, from the couplings of all the cell's In, Ga and H, taken as those isotopes, over all directions, at a g of 2 and in a much greater field. It isn't one line's width, and where one nucleus gives most of it, ESR may see separate lines. In, Ga and Zn count as bonded to O within 2.65, 2.35 and 2.5 Å, and to H within 2.45, 2.2 and 2.25, and H to O within 1.3.", "film's_making": "The film is modelled by 8 cubic, periodic and stoichiometric cells of 168 atoms, with no surface and no hydrogen of their own. A learned potential cooled each from a melt, at 10 K/ps from 1,900 to 700 K, at no pressure. r²SCAN relaxed the cells to zero pressure, though a cube keeps a shear stress of about 1 GPa, and aged them: it put a vacancy (neutral, and +2) or a proton at each O, or a hydride beside each metal atom, relaxed, undid that and relaxed again, and kept any form that was over 0.04 eV lower with no O–O or metal–metal bond. A wider search can still find lower ones. A sputtered or ALD film isn't made so, and its structure may differ.", "known_errors": "Such a form is almost never the stable one, and many sites have none. Of about 2,100, 99% lay over the mean of the two neighbouring charges in HSE06, and a neutral H atom by 1.7 to 3.2 eV. In eight small radicals in r²SCAN, each element's largest principal values were on average within 3% of those of PySCF with all electrons. In another, whose spin lies in a p orbital of O, r²SCAN's isotropic part there was 50% too large, and HSE06's 4%. At a Zn with spin in its d shell, the core's term that is left out can exceed the isotropic coupling. In six defects' cells in r²SCAN, four k-points moved the largest isotropic coupling by at most 3%, though in three the gap closed, so a larger cell, which wasn't tried, might not hold the electron so. LAK's and HSE06's values are at r²SCAN's structure, and would differ at their own. No second code has repeated a film.", "lab_check": "Against the largest principal values at ten nuclei, of interstitial Zn in ZnSe, H in CaF₂, muonium in MgO and the radicals ZnH, GaO and InO, HSE06's median miss was 5%, with eight within 30%, which passes our bars of 15% and three quarters. r²SCAN's was 5%, and LAK's 6%. But the only Ga and In among them, in GaO and InO, were 46 and 68% too small in HSE06, 30 and 44% in r²SCAN, and 10 and 12% in LAK. We found no measured coupling of a vacancy, or in a film.", "series": "Hyperfine couplings: oxygen vacancies in amorphous In–Ga–Zn oxide (In:Ga:Zn = 3:1:1)", "cell": {"name": "cell 8, site 123", "atoms_with_no_defect": "In42 Ga14 Zn14 O98", "side_Å": 12.97, "film's_density_g/cm³": 6.27}, "charge": "+1", "metals_about_the_vacant_site_in_the_perfect_film": "In4", "atoms_within_4_Å_of_the_defect_or_described_below,_by_their_numbers_in_this_cell,_xyz_in_Å": "the vacant site: 0.00 0.00 0.00; In 11: -1.58 1.02 -0.37; In 25: 1.57 1.35 -0.02; O 83: -1.74 -0.56 1.04; In 32: -0.18 -1.90 1.32; In 13: 0.16 -0.92 -2.65; O 136: 1.74 0.35 -2.22; O 124: -1.78 -1.52 -1.78; O 93: 3.01 -0.04 0.20; O 122: 1.18 2.07 2.00; O 127: -1.02 2.40 -1.90; O 133: 0.54 -2.73 -1.72; O 78: -1.98 2.48 1.17; O 129: 1.59 -2.93 1.31; O 80: 2.08 -0.62 2.86; O 128: -3.36 0.98 -1.44; Zn 63: -0.62 2.70 2.60; O 163: -1.06 -3.63 0.47; O 86: 2.35 2.98 -1.04; Ga 46: -1.61 -3.38 -1.27; In 16: 2.80 3.17 2.83; In 2: -1.07 2.27 -4.08", "about_this_form": ["This form is a minimum in r²SCAN, but not in HSE06. Relaxing it in HSE06 in our DFT code led to another structure, with a move of 0.6 Å and a formation energy about 0.1 eV lower. All values here, HSE06's included, are at r²SCAN's structure.", "A wider search in r²SCAN has since found a lower form at this site and charge."], "electrons": "one more than O²⁻, OH⁻, H⁻ and H₂ need", "spin's_spread": {"r²SCAN": 0.062, "LAK": 0.058, "HSE06": 0.054}, "atom_with_the_most_spin_in_its_sphere": {"r²SCAN": "In 25", "LAK": "In 25", "HSE06": "In 25"}, "nuclei,_which_are_any_H_and_the_atoms_with_the_most_spin_or_contact_density": [{"nucleus": "¹¹⁵In of atom 25", "neighbours": "O at 2.02, 2.07, 2.18 and 2.42 Å; nearest metal In at 3.15 Å", "from_the_defect_Å": 2.07, "in_the_perfect_film": "O at 2.03, 2.03, 2.13, 2.13 and 2.59 Å; nearest metal Ga at 3.26 Å", "moved_from_there_Å": 0.16, "spin_in_s,_p_and_d": {"r²SCAN": "0.067 0.064 0.006", "LAK": "0.072 0.074 0.004", "HSE06": "0.077 0.065 0.007"}, "isotropic_coupling_MHz": {"r²SCAN": 2011, "LAK": 2052, "HSE06": 2124}, "principal_values_MHz": {"r²SCAN": [1942, 1943, 2148], "LAK": [1974, 1978, 2205], "HSE06": [2049, 2052, 2271]}}, {"nucleus": "¹⁷O of atom 127", "neighbours_(and_how_many_O_each_metal_has)": "In at 2.11 Å (5 O), In at 2.14 Å (4 O), In at 2.18 Å (6 O)", "from_the_defect_Å": 3.23, "in_the_perfect_film": "In at 2.13 Å (5 O), In at 2.18 Å (5 O), In at 2.29 Å (5 O), In at 2.59 Å (6 O)", "moved_from_there_Å": 0.6, "spin_in_s,_p_and_d": {"r²SCAN": "0.006 0.081 0.000", "LAK": "0.007 0.083 0.000", "HSE06": "0.007 0.082 0.000"}, "isotropic_coupling_MHz": {"r²SCAN": -55.5, "LAK": -59.1, "HSE06": -58.0}, "principal_values_MHz": {"r²SCAN": [-40.0, -40.3, -86.3], "LAK": [-44.4, -44.8, -88.2], "HSE06": [-41.8, -42.1, -90.2]}}, {"nucleus": "¹⁷O of atom 83", "neighbours_(and_how_many_O_each_metal_has)": "In at 2.07 Å (4 O), In at 2.13 Å (4 O), In at 2.40 Å (6 O)", "from_the_defect_Å": 2.1, "in_the_perfect_film": "In at 2.10 Å (5 O), In at 2.12 Å (5 O), In at 2.16 Å (6 O)", "moved_from_there_Å": 1.14, "spin_in_s,_p_and_d": {"r²SCAN": "0.006 0.071 0.000", "LAK": "0.006 0.076 0.000", "HSE06": "0.007 0.071 0.000"}, "isotropic_coupling_MHz": {"r²SCAN": -52.8, "LAK": -54.0, "HSE06": -53.4}, "principal_values_MHz": {"r²SCAN": [-39.2, -39.4, -79.8], "LAK": [-40.5, -41.6, -79.8], "HSE06": [-39.3, -39.5, -81.3]}}, {"nucleus": "¹¹⁵In of atom 11", "neighbours": "O at 2.08, 2.13, 2.14 and 2.15 Å; nearest metal Ga at 3.08 Å", "from_the_defect_Å": 1.92, "in_the_perfect_film": "O at 2.04, 2.10, 2.12, 2.19 and 2.29 Å; nearest metal Ga at 3.02 Å", "moved_from_there_Å": 0.31, "spin_in_s,_p_and_d": {"r²SCAN": "0.029 0.029 0.012", "LAK": "0.030 0.032 0.011", "HSE06": "0.035 0.029 0.013"}, "isotropic_coupling_MHz": {"r²SCAN": 878, "LAK": 835, "HSE06": 953}, "principal_values_MHz": {"r²SCAN": [839, 843, 953], "LAK": [792, 794, 920], "HSE06": [912, 914, 1034]}}, {"nucleus": "¹¹⁵In of atom 16", "neighbours": "O at 2.13, 2.13, 2.16, 2.22, 2.23 and 2.28 Å; nearest metal Zn at 3.03 Å", "from_the_defect_Å": 5.09, "in_the_perfect_film": "O at 2.11, 2.11, 2.13, 2.22, 2.22 and 2.25 Å; nearest metal Zn at 3.00 Å", "moved_from_there_Å": 0.09, "spin_in_s,_p_and_d": {"r²SCAN": "0.002 0.002 0.001", "LAK": "0.002 0.002 0.001", "HSE06": "0.002 0.002 0.001"}, "isotropic_coupling_MHz": {"r²SCAN": 69.9, "LAK": 60.4, "HSE06": 63.0}, "principal_values_MHz": {"r²SCAN": [67.2, 67.2, 75.2], "LAK": [57.5, 57.6, 66.1], "HSE06": [60.4, 60.4, 68.3]}}, {"nucleus": "¹¹⁵In of atom 2", "neighbours": "O at 2.13, 2.14, 2.15, 2.18, 2.31 and 2.31 Å; nearest metal In at 3.19 Å", "from_the_defect_Å": 4.79, "in_the_perfect_film": "O at 2.10, 2.17, 2.18, 2.18 and 2.26 Å; nearest metal In at 3.27 Å", "moved_from_there_Å": 0.26, "spin_in_s,_p_and_d": {"r²SCAN": "0.002 0.001 0.001", "LAK": "0.002 0.001 0.001", "HSE06": "0.002 0.002 0.001"}, "isotropic_coupling_MHz": {"r²SCAN": 58.5, "LAK": 45.3, "HSE06": 55.0}, "principal_values_MHz": {"r²SCAN": [55.7, 56.2, 63.6], "LAK": [42.5, 42.9, 50.5], "HSE06": [52.1, 52.5, 60.3]}}], "ESR_pattern's_standard_deviation_mT": {"whole": {"r²SCAN": 225.9, "LAK": 227.9, "HSE06": 239.5}, "without_the_nucleus_that_adds_most": {"r²SCAN": 91.3, "LAK": 86.6, "HSE06": 98.7}}, "run_times": ["r²SCAN single point with spin, and hyperfine couplings, in VASP (167 atoms): 3,118 s on 16 vCPUs (AMD EPYC).", "LAK single point with spin, and hyperfine couplings, in VASP (167 atoms): 2,048 s on 16 vCPUs (AMD EPYC).", "HSE06 single point with spin, and hyperfine couplings, in VASP (167 atoms): 4,242 s on 32 vCPUs (AMD EPYC)."]}